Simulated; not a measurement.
{"formula": "Ca2ScOsO6", "space_group": "P2_1/c", "property": "magnetic ordering temperature, exchange couplings and magnons", "method": {"name": "r²SCAN linear response, with a classical Monte Carlo", "program": "The DFT code and UppASD 6.0.2", "known_error": "On insulators it came within a fifth of the measured ordering temperature for 10 of 16 in our first test, but within a quarter for only 3 of 11 in a second, where it gave 0.5 to 5 times the measured one."}, "notes": ["These values belong to the calculated collinear order, which may well not be the real one, and another order would have others.", "The spins are turned slightly, with all the electrons free to relax, and the energy is mapped on E = −Σ J e·e over pairs of unit vectors, so a positive J favours parallel spins.", "The response is on a k-mesh of 108 points, with 212 empty bands and a smearing of 0.05 eV.", "The model leaves out anisotropy, which can hold a collinear order against a small gain.", "The Curie–Weiss temperature is much rougher than an ordering temperature, and can have the wrong sign where couplings compete.", "A coupling's neighbours are the number of such pairs that an atom of its first site has, on average.", "With the same couplings, quantum spins S would have mean-field and Curie–Weiss temperatures (S + 1)/S times as large as these classical ones.", "An element's sites are numbered as they come in the structure.", "The values leave out spin–orbit coupling.", "The remaining notes are on the crystal's structure and ground state.", "With spin–orbit coupling a gap in r²SCAN is usually too narrow, so it needn't be nearer the real one than the gap without.", "The magnetic orders were compared without spin–orbit coupling, which is strong on Os, and can change which is lowest.", "r²SCAN can choose the wrong magnetic order, or give one to a crystal that really has none."], "caution": "Some of these results are doubtful; see the notes after them.", "values": {"neel_temperature_K": null, "mean_field_temperature_K": null, "curie_weiss_temperature_K": -272, "model_keeps_the_order": false, "magnon_bandwidth_meV": null, "mean_spins_with_what_they_induce_μB": {"Os": 2.88}, "chief_couplings": [{"pair": "Os–Os", "distance_Å": 5.45, "neighbours": 2, "spins": "parallel", "J_meV": -5.5}, {"pair": "Os–Os", "distance_Å": 5.52, "neighbours": 4, "spins": "opposed", "J_meV": -6.0}, {"pair": "Os–Os", "distance_Å": 5.52, "neighbours": 4, "spins": "opposed", "J_meV": -4.5}, {"pair": "Os–Os", "distance_Å": 5.62, "neighbours": 2, "spins": "parallel", "J_meV": -9.2}]}, "structure": {"cell": {"a": 5.449, "b": 5.615, "c": 9.495, "beta": 124.85}, "sites": [["Ca", "4e", 0.2627, 0.0529, 0.7497], ["Sc", "2a", 0, 0, 0], ["Os", "2d", 0.5, 0, 0.5], ["O", "4e", 0.1652, 0.0299, 0.2581], ["O", "4e", 0.2573, 0.6963, 0.0476], ["O", "4e", 0.3579, 0.2118, 0.0501]], "relaxed_in": "r²SCAN", "starting_structure": "a calculated one from the Materials Project"}, "ground_state": {"method": "r²SCAN", "program": "dft", "energy_above_hull_meV_per_atom": 0, "magnetic_order": "antiferromagnetic"}, "notes_on_the_results": {"notes": ["In this calculation it is an insulator. The moments on O1 (0.10 μB), O2 (0.11 μB) and O3 (0.11 μB) count as induced, and not as spins.", "All of one atom's couplings add up to: Os +14.0 meV. In such a sum each counts as positive where it favours this order. The model fades them out between 7 and 14 Å, and each sum is of the faded ones, though the chief couplings are given whole. In the model, parallel spins lie 42 meV per spin above this order, with the structure held.", "Cooled in UppASD, the model ends in another collinear order, 8.5 meV per spin below this order. That gain is 54.9% of the cooled state's energy. In that state the Os–Os pairs at 5.52 Å that are opposed in this order have a mean cosine of 0.00, and the Os–Os pairs at 5.62 Å that are parallel in this order have a mean cosine of −1.00.", "In a classical Monte Carlo (UppASD) the cooled state orders at 61 K, against 120 K in mean field. Since that state isn't the collinear order that was calculated, neither of its temperatures is given as a value. Couplings from small turns may not hold so far from the calculated order, so they suggest only that turning some spins would lower it.", "The remaining notes are on the crystal's structure and ground state.", "Without a U, the gap in r²SCAN of a compound with moments on an open d shell can be several times too narrow."]}, "run_times": {"this_property": ["r²SCAN single point (20 atoms, 72 k-points, spin-polarised, light settings): 11 s on 16 vCPUs (AMD EPYC).", "r²SCAN single point with exchange couplings (20 atoms, 108 k-points, spin-polarised): 5.4 min on 16 vCPUs (AMD EPYC).", "UppASD, classical Heisenberg Monte Carlo temperature scan with the model's ground state (2 spins and 86 couplings per cell, supercells of some thousands of spins): 29 s on 16 vCPUs (AMD EPYC).", "Together these used 98 vCPU-minutes."]}}